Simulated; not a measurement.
{"formula": "Ce4N2Se3", "space_group": "C2/c", "property": "band gap", "method": {"name": "HSE06, without phonons or spin–orbit coupling", "program": "dft", "known_error": "We have no test on such magnets, and in our tests on 44 magnetic insulators of 3d metals HSE06 missed the measured gap by 0.7 eV on average."}, "notes": ["The least direct gap is taken within one spin.", "HSE06's band edges were sought on its k-mesh, at points where the ground state's bands lie at or near their edges, and where its own levels pointed to a narrower gap. So a place that symmetry doesn't fix is usually taken from those bands, and is only rough.", "Coordinates of k are in the reciprocal axes of the conventional cell.", "The remaining notes are on the crystal's structure and ground state.", "r²SCAN leaves the 4f electron of trivalent Ce at the Fermi level, which can make an insulator a metal. A partly filled 4f shell has several states in r²SCAN, and a calculation can end in one that is up to 0.1 eV per atom above the lowest.", "r²SCAN can give a metal moments that are too large, or that the real one lacks, and can choose the wrong order."], "caution": "The crystal's structure or ground state is in some doubt; see the notes after the results.", "structure": {"cell": {"a": 13.172, "b": 10.21, "c": 6.511, "beta": 90.3}, "sites": [["Ce", "8f", 0.1257, 0.1815, 0.0285], ["Ce", "8f", 0.1648, 0.4239, 0.5757], ["N", "8f", 0.2056, 0.3749, 0.9168], ["Se", "4e", 0, 0.4021, 0.25], ["Se", "8f", 0.117, 0.1313, 0.5385]], "relaxed_in": "r²SCAN", "starting_structure": "a calculated one from the Materials Project"}, "values": {"band_gap_eV": 1.59, "gap_type": "indirect", "valence_top_at": "zone-boundary point k = (1, 0, 0)", "conduction_bottom_at": "near k = (0, 0.47, 0)", "least_direct_gap_eV": 1.64, "least_direct_gap_at": "near k = (0, 0.5, 0)"}, "ground_state": {"method": "r²SCAN", "program": "dft", "energy_above_hull_meV_per_atom": 0, "band_gap_eV": 0.0, "magnetic_order": "ferromagnetic", "kind_of_order_is_decided_in_this_method": false}, "notes_on_the_results": {"notes": ["Both edges belong to the majority spin.", "The structure was relaxed as a metal's, since r²SCAN leaves it no gap.", "The remaining notes are on the crystal's structure and ground state.", "The magnetic order is undecided, since the lowest states are too close to rank with confidence.", "The ground state's bands, in r²SCAN, touch or overlap only slightly, and that functional can close a real gap."]}, "run_times": {"this_property": ["HSE06 single point with band energies (18 atoms, 36 k-points, bands at 8 k-points, spin-polarised): 34 min on 32 vCPUs (AMD EPYC)."]}}